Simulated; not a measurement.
{"formula": "K2TiCl6", "space_group": "Fm-3m", "property": "band gap under pressure", "method": {"name": "r²SCAN+rVV10, from cells of slightly less and more volume with the shape and atoms relaxed, at 0 K", "program": "dft", "known_error": "In our tests of r²SCAN on nine mostly stiff crystals without moments, the gap's dE/d ln V was on average 1.0 eV from the measured one and its dE/dP 7 meV per GPa, though a soft crystal's error per GPa can be many times that."}, "notes": ["The remaining notes are on the crystal's structure and ground state.", "The gap of a halide in r²SCAN+rVV10 is typically 25 to 35% too narrow, by our tests."], "caution": "Some of these results are doubtful; see the notes after them.", "structure": {"cell": {"a": 9.684}, "sites": [["K", "8c", 0.25, 0.25, 0.25], ["Ti", "4a", 0, 0, 0], ["Cl", "24e", 0.2417, 0, 0]], "relaxed_in": "r²SCAN+rVV10", "starting_structure": "a measured one from the Crystallography Open Database"}, "values": {"gap_slope_with_pressure_meV_per_GPa": -37.0, "gap_slope_with_log_volume_eV": 0.77, "least_direct_gap_slope_with_log_volume_eV": 0.8, "hydrostatic_bulk_modulus_GPa": 20.8}, "ground_state": {"method": "r²SCAN+rVV10", "program": "dft", "energy_above_hull_meV_per_atom": 0, "band_gap_eV": 2.34, "magnetic_order": "none"}, "notes_on_the_results": {"notes": ["With 2% less and more volume (steps of 0.02 in ln V), and the shape and atoms relaxed, the pressure changes by +0.44 and −0.39 GPa, which is a bulk modulus of 20.8 GPa.", "The r²SCAN+rVV10 gap changes by −16 meV when squeezed and by +15 meV when stretched, so dE/d ln V is 0.77 eV and dE/dP is −37.0 meV per GPa.", "The least direct gap changes by −17 meV when squeezed and by +15 meV when stretched, so its dE/d ln V is 0.80 eV and its dE/dP is −38.4 meV per GPa.", "A slope of under 1 eV in the volume is within the method's error, so even its sign is unsure."]}, "run_times": {"this_property": ["r²SCAN+rVV10 relaxation in a fixed cell, 3 runs (9 atoms, 6×6×6 k-mesh): from 6 s (1 step) to 10 s (3 steps) on 16 vCPUs (AMD EPYC), summing to 24 s.", "r²SCAN+rVV10 single point with band energies, 3 runs (9 atoms, 4×4×4 k-mesh, bands at 22 k-points): 10 to 11 s each on 4 vCPUs (AMD EPYC), summing to 32 s.", "Together these used 8.5 vCPU-minutes."]}}